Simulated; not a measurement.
{"formula": "ScNiIn2", "space_group": "Cmcm", "property": "Bader charges", "method": {"name": "r²SCAN, with Bader's analysis of the density", "program": "our DFT code", "known_error": "In our tests on over 100 crystals, our DFT code's and VASP's mean charges of an element differed by 0.01 e in the median, and by about 0.3 e at most, in perchlorates, where our DFT code's match a calculation with all the electrons."}, "notes": ["A Bader charge is not an oxidation state: in a salt it's usually smaller, and in an alloy it also counts how the atoms share the space.", "Our own script averages the atoms' charges, and gives any maximum of the density on a bond between two like atoms of a non-metal or metalloid to those atoms.", "Electrons between the atoms, as in an electride, count as an atom's unless the density has a maximum there."], "values": {"mean_charges_e": {"Sc": 1.52, "Ni": -0.93, "In": -0.29}, "mean_basin_volumes_Å3": {"Sc": 12.7, "Ni": 17.6, "In": 22.8}}, "structure": {"cell": {"a": 4.215, "b": 10.065, "c": 7.154}, "sites": [["Sc", "4c", 0, 0.0679, 0.25], ["Ni", "4c", 0, 0.7918, 0.25], ["In", "8f", 0, 0.3586, 0.0464]], "relaxed_in": "r²SCAN", "starting_structure": "a calculated one from the Alexandria database"}, "ground_state": {"method": "r²SCAN", "program": "our DFT code", "energy_above_hull_meV_per_atom": 14, "magnetic_order": "none"}, "run_times": {"this_property": ["Our DFT code, r²SCAN single point with Bader charges (8 atoms, 600 k-points): 37 s on 4 vCPUs (AMD EPYC)."]}}